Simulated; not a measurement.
{"material": "amorphous SiO₂/largely crystalline HfO₂ with an oxide layer of 50% Ca and 50% Sc", "family": "dipole layers between amorphous silica and largely crystalline hafnia", "design": {"dopant": "Sc", "codopant": "Ca", "share": 50}, "added_cations_1e14_per_cm2": {"Ca": 3.63, "Sc": 3.63}, "method": "Learned potentials made this structure. NEP89 quenched the two films, and PET-MAD relaxed them, and then, with every mass set to 25 u, melted the middle of the stack at 5000 K, held it at 3200 K for 4.5 ps, cooled it to 1400 K in 9 ps and then to 100 K, and relaxed it. r²SCAN at 500 eV (PAW, Γ point, dipole correction) then relaxed it for up to 12 steps, towards 0.12 eV/Å. Atoms tagged 0 stayed where the potentials put them, and those tagged 2 moved as one body. The undoped stacks' and crystalline oxides' values were calculated beforehand in the DFT code, with the same PAW files. A threshold shift is the vacuum step of a blank, which is the same stack with a layer of HfO₂, less this stack's.", "check_against_measurements": "This method missed its check: for six elements, differences between mean shifts were 0.32 V off, where 0.25 was allowed and predicting no change gives 0.44. That supports a large change's direction, and not its size. The other quantities are unchecked. No measured shift was compared for Ca. Measured with Sc alone, in other stacks: −0.05 V for a whole film of its oxide, with fixed charge taken out (Adachi et al., ECS Transactions 11(4), 157, 2007).", "limits": "There is no silicon channel, gate metal or fixed charge, and the layer was put at the interface by hand. The potentials have no explicit long-range electrostatics. PET-MAD's energies favour large dipoles more than r²SCAN's do, so it probably exaggerates differences between layers. The slab's free faces can set its gap. The melt's height is fixed by an assumed volume for each oxide, which the added thickness mostly repeats.", "note": "This is one small glass. Its step scatters from glass to glass by 0.6 to 1.2 V, depending on the layer, so only the mean of many is a prediction. A state's shares are as the DFT code divides it among the atoms, and another division would give other shares.", "zero_of_the_shifts": "The blank only adds HfO₂ to HfO₂, which should shift nothing, yet its vacuum step lies 0.26 ± 0.05 V from that of the stack with no layer, for an unknown cause. So the zero of these shifts is unsure by about that much, and those from the blank were mostly more negative than the measured ones.", "threshold_shift_of_all_cells_V": {"mean": -0.496, "standard_error": 0.076, "cells": 128, "mean_from_the_stack_with_no_layer": -0.231}, "r2SCAN": {"vacuum_step_hafnia_less_silica_eV": -0.109, "slab_gap_eV": 4.109, "highest_filled_state_shares": {"O": 0.95, "Si": 0.0, "Hf": 0.05, "Sc": 0.0, "Ca": 0.0}, "lowest_empty_state_shares": {"O": 0.63, "Si": 0.24, "Hf": 0.01, "Sc": 0.05, "Ca": 0.06}, "threshold_shift_V": -1.435, "largest_force_left_eV_per_angstrom": 0.118, "dopants": {"Ca": {"effective_coordination_number": 5.23, "oxygen_bond_angstrom": 2.368, "share_of_its_oxygens_on_Si": 0.37, "share_of_its_oxygens_on_Hf": 0.68}, "Sc": {"effective_coordination_number": 4.63, "oxygen_bond_angstrom": 2.048, "share_of_its_oxygens_on_Si": 0.35, "share_of_its_oxygens_on_Hf": 0.71}}, "Si_O_Si_bridges": 43, "oxygens_on_one_Si": 10, "O_O_bonds": 0}, "structure_from_the_learned_potentials": {"cell_angstrom": [10.5, 10.5, 29.0], "elements": "O Si Si Si O O O Si O O O O O O O Si O O Si Si O O Si O O Si O O Si O Si O Si O Si O O O Si O O O O O Si Si O O O Si O O O O Si O O Si O O O O O Si O Si O Si Si Si O O O O O Hf O Hf O O Hf Hf Hf Hf Hf O O O Hf O O O O Hf O Hf O O O O O O O O O O O O O Hf O Hf Hf O Hf Hf O O O O Hf Hf O O O Hf O O Hf O Hf Hf Hf O O O Hf O O O O Hf O O O Sc O O Ca O O Sc Ca O O O O O Sc Ca Ca Sc", "tags": "111010100110101011000100100011101000011111101111011010101000010100111010111121111111212121222221221212221222122122211111211122211122221122122121111111111111111111", "positions_angstrom": [[0.268, 5.922, 13.452], [6.14, 10.064, 10.265], [1.301, 6.838, 12.711], [6.634, 8.382, 7.716], [5.699, 1.022, 13.885], [3.826, 2.789, 9.031], [7.355, 0.514, 10.676], [9.465, 2.589, 8.484], [0.504, 2.255, 8.02], [8.158, 6.438, 13.095], [0.665, 7.571, 11.355], [0.215, 10.23, 7.977], [5.668, 9.286, 11.604], [9.564, 5.928, 6.296], [4.884, 0.463, 9.788], [0.152, 10.073, 6.342], [0.722, 1.846, 12.706], [7.172, 4.666, 11.52], [8.408, 1.641, 6.047], [4.251, 2.934, 7.491], [5.741, 6.997, 7.718], [3.452, 10.31, 14.008], [5.97, 5.375, 7.639], [7.142, 5.053, 6.575], [4.056, 7.399, 10.778], [5.689, 0.572, 6.309], [8.088, 7.968, 7.173], [10.138, 7.206, 8.607], [0.844, 0.652, 11.609], [2.523, 5.842, 12.258], [5.909, 4.344, 10.526], [8.391, 1.663, 7.682], [4.445, 1.916, 10.354], [6.766, 9.087, 9.158], [2.854, 0.858, 6.355], [1.548, 0.157, 5.682], [4.211, 0.313, 5.639], [1.449, 1.078, 10.167], [0.236, 6.669, 10.049], [3.256, 0.479, 17.853], [5.786, 2.757, 10.693], [9.843, 0.105, 11.258], [4.372, 4.907, 10.694], [4.683, 4.481, 7.192], [7.903, 6.153, 11.551], [2.02, 9.575, 13.678], [6.758, 7.083, 10.885], [9.215, 2.394, 10.094], [3.076, 2.492, 6.43], [2.848, 3.037, 15.837], [1.779, 5.957, 9.807], [6.43, 4.784, 9.074], [9.359, 5.901, 10.712], [9.149, 4.119, 8.087], [5.417, 7.674, 11.695], [2.651, 0.53, 7.965], [5.398, 7.147, 13.189], [9.586, 7.378, 7.073], [9.504, 0.503, 5.648], [8.792, 3.213, 5.648], [6.974, 1.133, 5.458], [3.836, 1.659, 11.913], [6.045, 9.573, 6.803], [4.159, 1.248, 13.508], [5.433, 1.809, 7.345], [8.686, 4.574, 6.593], [0.817, 10.087, 14.614], [8.678, 1.24, 11.145], [3.173, 6.018, 10.793], [1.196, 0.878, 8.599], [8.452, 1.833, 12.619], [10.424, 8.464, 6.176], [8.864, 0.783, 15.286], [9.823, 3.466, 14.617], [8.346, 0.083, 19.602], [8.39, 6.74, 18.1], [10.162, 1.369, 21.727], [3.164, 4.208, 19.315], [4.951, 0.076, 19.711], [6.652, 5.616, 17.896], [4.958, 1.532, 18.265], [10.196, 4.151, 19.379], [10.128, 9.448, 19.424], [6.646, 9.404, 19.423], [6.662, 5.148, 23.115], [3.186, 5.687, 17.728], [4.913, 9.1, 23.48], [4.876, 5.28, 19.62], [4.914, 7.732, 22.009], [1.399, 8.056, 19.871], [3.158, 3.898, 21.529], [6.662, 6.616, 21.721], [10.165, 3.897, 21.532], [10.162, 5.147, 23.118], [3.16, 1.368, 21.724], [8.39, 1.547, 18.195], [4.909, 3.851, 23.48], [1.415, 9.097, 23.481], [4.978, 8.015, 19.87], [10.161, 6.616, 21.725], [4.801, 2.771, 19.833], [1.414, 3.85, 23.492], [1.411, 1.04, 23.542], [8.412, 1.043, 23.541], [6.691, 2.794, 17.948], [8.408, 6.295, 23.539], [6.669, 3.896, 21.532], [4.913, 1.041, 23.534], [4.971, 7.093, 15.992], [4.912, 2.482, 22.008], [6.669, 9.145, 21.526], [0.029, 1.697, 14.676], [1.411, 7.732, 22.006], [1.411, 6.293, 23.539], [8.413, 7.734, 22.007], [1.412, 6.858, 18.196], [3.241, 8.193, 17.94], [10.116, 8.108, 17.944], [8.475, 6.869, 16.032], [8.358, 8.016, 19.837], [10.162, 10.394, 23.112], [3.147, 9.522, 19.414], [1.361, 0.036, 19.578], [10.016, 2.784, 17.901], [3.164, 6.617, 21.725], [6.664, 10.397, 23.111], [10.164, 9.146, 21.525], [8.41, 2.728, 19.883], [6.687, 4.212, 19.405], [6.624, 8.173, 17.836], [1.411, 2.484, 22.016], [8.414, 2.486, 22.014], [3.161, 10.393, 23.111], [8.417, 3.851, 23.49], [10.047, 0.242, 17.733], [8.447, 5.251, 19.607], [3.161, 5.146, 23.116], [6.666, 1.368, 21.721], [6.516, 0.302, 17.659], [4.914, 6.294, 23.542], [8.415, 9.1, 23.482], [4.961, 6.805, 18.164], [3.161, 9.145, 21.524], [1.381, 7.048, 16.17], [1.476, 5.3, 19.61], [1.26, 1.427, 18.107], [3.666, 2.361, 14.594], [2.119, 7.931, 13.677], [9.66, 9.058, 15.911], [2.451, 4.514, 15.373], [10.204, 5.579, 17.865], [3.088, 6.371, 15.58], [10.317, 5.408, 15.566], [1.755, 9.954, 12.132], [1.516, 2.082, 16.045], [1.539, 2.778, 19.674], [3.579, 3.022, 17.352], [7.218, 9.081, 14.676], [7.514, 0.418, 13.887], [5.394, 9.379, 16.071], [9.653, 4.023, 12.549], [6.959, 7.117, 14.598]]}, "structure_after_r2SCAN": {"cell_angstrom": [10.5, 10.5, 29.0], "elements": "O Si Si Si O O O Si O O O O O O O Si O O Si Si O O Si O O Si O O Si O Si O Si O Si O O O Si O O O O O Si Si O O O Si O O O O Si O O Si O O O O O Si O Si O Si Si Si O O O O O Hf O Hf O O Hf Hf Hf Hf Hf O O O Hf O O O O Hf O Hf O O O O O O O O O O O O O Hf O Hf Hf O Hf Hf O O O O Hf Hf O O O Hf O O Hf O Hf Hf Hf O O O Hf O O O O Hf O O O Sc O O Ca O O Sc Ca O O O O O Sc Ca Ca Sc", "tags": "111010100110101011000100100011101000011111101111011010101000010100111010111121111111212121222221221212221222122122211111211122211122221122122121111111111111111111", "positions_angstrom": [[0.327, 6.028, 13.155], [6.158, 10.132, 10.21], [1.339, 7.056, 12.564], [6.634, 8.382, 7.716], [5.393, 1.112, 13.835], [3.826, 2.789, 9.031], [7.361, 0.637, 10.49], [9.465, 2.589, 8.484], [0.504, 2.255, 8.02], [8.131, 6.586, 13.077], [0.704, 7.759, 11.202], [0.215, 10.23, 7.977], [5.757, 9.321, 11.543], [9.564, 5.928, 6.296], [4.862, 0.494, 9.791], [0.152, 10.073, 6.342], [0.635, 1.949, 12.524], [7.18, 4.701, 11.518], [8.408, 1.641, 6.047], [4.251, 2.934, 7.491], [5.741, 6.997, 7.718], [3.118, 10.574, 14.077], [5.97, 5.375, 7.639], [7.142, 5.053, 6.575], [4.169, 7.461, 10.489], [5.689, 0.572, 6.309], [8.088, 7.968, 7.173], [10.138, 7.206, 8.607], [0.836, 0.729, 11.486], [2.668, 6.174, 12.217], [5.915, 4.37, 10.544], [8.391, 1.663, 7.682], [4.41, 1.948, 10.351], [6.766, 9.087, 9.158], [2.854, 0.858, 6.355], [1.548, 0.157, 5.682], [4.211, 0.313, 5.639], [1.528, 1.196, 10.114], [0.254, 6.716, 10.026], [2.976, 0.65, 17.41], [5.743, 2.785, 10.742], [9.903, 0.102, 11.015], [4.373, 4.944, 10.691], [4.683, 4.481, 7.192], [7.933, 6.173, 11.566], [1.771, 9.771, 13.612], [6.857, 7.093, 10.762], [9.235, 2.444, 10.122], [3.076, 2.492, 6.43], [2.49, 3.267, 15.533], [1.774, 5.944, 9.836], [6.43, 4.784, 9.074], [9.418, 5.925, 10.712], [9.149, 4.119, 8.087], [5.492, 7.705, 11.487], [2.651, 0.53, 7.965], [5.326, 7.116, 12.932], [9.586, 7.378, 7.073], [9.504, 0.503, 5.648], [8.792, 3.213, 5.648], [6.974, 1.133, 5.458], [3.659, 1.743, 11.822], [6.045, 9.573, 6.803], [3.891, 1.435, 13.438], [5.433, 1.809, 7.345], [8.686, 4.574, 6.593], [0.403, 10.234, 14.307], [8.704, 1.183, 11.1], [3.247, 6.125, 10.717], [1.196, 0.878, 8.599], [8.498, 1.485, 12.668], [10.424, 8.464, 6.176], [8.394, 1.219, 15.383], [9.626, 3.649, 14.111], [8.071, 0.24, 19.048], [8.066, 6.869, 17.811], [9.882, 1.546, 21.294], [2.86, 4.382, 18.951], [4.666, 0.257, 19.306], [6.375, 5.709, 17.483], [4.669, 1.685, 17.856], [9.865, 4.217, 18.966], [9.868, 9.649, 19.017], [6.367, 9.577, 18.997], [6.382, 5.325, 22.683], [2.848, 5.936, 17.402], [4.633, 9.277, 23.048], [4.593, 5.426, 19.21], [4.633, 7.909, 21.577], [1.226, 8.207, 19.401], [2.878, 4.074, 21.097], [6.382, 6.792, 21.288], [9.885, 4.074, 21.1], [9.881, 5.323, 22.686], [2.88, 1.545, 21.292], [8.121, 1.657, 17.584], [4.629, 4.028, 23.048], [1.134, 9.273, 23.049], [4.656, 8.188, 19.452], [9.881, 6.793, 21.293], [4.546, 2.941, 19.414], [1.134, 4.027, 23.06], [1.131, 1.216, 23.11], [8.132, 1.22, 23.108], [6.402, 2.903, 17.483], [8.128, 6.471, 23.107], [6.389, 4.072, 21.1], [4.633, 1.218, 23.102], [4.737, 7.149, 15.609], [4.632, 2.659, 21.576], [6.389, 9.322, 21.094], [-0.412, 1.85, 14.433], [1.131, 7.908, 21.574], [1.131, 6.47, 23.107], [8.132, 7.91, 21.575], [0.988, 6.922, 17.85], [3.215, 8.485, 17.332], [9.789, 8.205, 17.654], [8.239, 6.997, 15.77], [8.05, 8.201, 19.463], [9.882, 10.57, 22.68], [2.907, 9.656, 18.956], [1.125, 0.187, 19.187], [9.747, 2.9, 17.421], [2.884, 6.794, 21.292], [6.384, 10.574, 22.679], [9.884, 9.323, 21.093], [8.134, 2.873, 19.405], [6.403, 4.302, 18.975], [6.365, 8.268, 17.475], [1.131, 2.661, 21.584], [8.134, 2.663, 21.581], [2.881, 10.57, 22.679], [8.137, 4.028, 23.058], [9.891, 0.332, 17.295], [8.142, 5.39, 19.255], [2.881, 5.322, 22.684], [6.385, 1.544, 21.289], [6.139, 0.394, 17.207], [4.634, 6.47, 23.11], [8.135, 9.277, 23.05], [4.707, 6.94, 17.788], [2.881, 9.322, 21.092], [0.986, 7.252, 15.856], [1.136, 5.414, 19.251], [1.022, 1.567, 17.719], [3.444, 2.682, 14.35], [1.994, 8.146, 13.635], [9.416, 9.034, 15.623], [2.058, 4.735, 15.099], [9.877, 5.663, 17.48], [2.764, 6.575, 15.356], [9.941, 5.583, 15.152], [1.759, 10.057, 12.029], [1.219, 2.233, 15.626], [1.222, 2.919, 19.286], [3.187, 3.238, 17.048], [7.026, 9.184, 14.538], [7.195, 0.516, 13.952], [4.81, 9.499, 15.814], [10.227, 4.1, 12.103], [6.676, 7.218, 14.486]]}, "run_times": ["melt and quench of 2 cells with the learned potential PET-MAD, 64 runs (162 atoms): 2,606 to 8,072 s each on 4 vCPUs (AMD EPYC, Intel Xeon).", "r²SCAN relaxation, 128 runs (162 atoms): 84 to 991 s each on 16 vCPUs (AMD EPYC, Intel Xeon).", "HSE06 single point, 4 runs (162 atoms): 425 to 813 s each on 16 vCPUs (AMD EPYC, Intel Xeon)."]}